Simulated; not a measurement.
{"title": "On α-cristobalite SiO₂(101) with 4.9 F per nm², Al(C₂H₅)₃ hands one C₂H₅ to one Si atom, and leaves with one of the surface's halogen atoms", "sort": "barrier of a ligand exchange", "process": "A model of a step in thermal atomic layer etching. Materials and reagents are varied systematically, so this pair needn't be a known or workable etch.", "equation": "F* + Al(C₂H₅)₃ → C₂H₅* + AlF(C₂H₅)₂", "notation": "A star marks what is bound to the surface. Each gas is the one written molecule, though some would condense or form dimers, as those of Al and Ga do strongly.", "surface": "α-cristobalite SiO₂(101) with 4.9 F per nm². The reacting atom is one of the top Si atoms, chosen for its bonds to F. It starts with 3 O and 1 F as neighbours, of which 1 F is terminal. Only paths that hand the ligand to that atom were searched.", "series": [{"series": "On fluorides and fluorinated surfaces, Al(C₂H₅)₃ hands one C₂H₅ to a metal atom, and leaves with one of the surface's halogen atoms", "what_changes": "the surface", "here": "α-cristobalite SiO₂(101) with 4.9 F per nm²"}, {"series": "On α-cristobalite SiO₂(101) with 4.9 F per nm², AlL₃ hands one L to one Si atom, and leaves with one of the surface's halogen atoms", "what_changes": "the ligand L", "here": "C₂H₅"}], "method": {"slab": "The slab was cut from the bulk crystal, with two sheets of tetrahedra. Its lowest layers are held at the bulk's places, and their cut bonds are capped with H. Its top was annealed with the learned potential PET-MAD-S 1.6, and r²SCAN+rVV10 then chose among several forms. For this record DFT relaxed all but the 40 held atoms of the slab's 104 (Si₃₂H₈O₅₆F₈), in a periodic cell of 12.86 by 12.86 Å at 99° (1.63 nm²) that is 25 Å high.", "dft": "Plane-wave PAW DFT in our DFT code, with a cutoff of 570 eV (around which the plane waves fade out), the Γ point alone, Gaussian smearing of 0.02 eV and a dipole correction. Each gas is one molecule in a box, at the same cutoff. Structures were converged on r²SCAN+rVV10's own forces, to 0.03 eV/Å unless a doubt says otherwise, by our optimiser, in which a learned potential only chooses the next point. Each energy is then a single point with a search for lower electronic states, magnetic ones included. The values in HSE06-D3(BJ), rev-vdW-DF2, RPBE and ωB97M-V are such single points on r²SCAN+rVV10's structures, and not those methods' own minima or saddles. RPBE has no dispersion term, so can put a state that dispersion binds, as it does a large adsorbed molecule, far too high. VASP 6.6.1 repeated r²SCAN+rVV10's single points, with its own PAW datasets and a cutoff of 600 eV.", "search": "Paths were searched with the potential PET-MAD (PET-MAD-S 1.6, learned from r²SCAN without spin), with D3(BJ) added. From 3 choices of reacting atoms it relaxed 224 poses with the bonds half made, tried to climb from 37 of them to saddles, and drove the bonds from 20 other starts, and found 56 paths, repeats included. 6 of the lowest paths were then tried in DFT. The record gives one that runs downhill from the gas if there is one, and otherwise the lowest, preferring those without side reactions. Each saddle has a negative curvature in DFT, and was followed down on both sides. A lower path, or another reaction altogether, may exist. Any barrier between the gas and the path's start wasn't searched for in DFT. Where a path's products lie above its saddle, it was ranked mostly by their energy in the potential. The potential also searched for deeper bound states, from about 30 starts in which the ligand had already passed. In r²SCAN+rVV10, none had a rise to the products over 0.1 eV above the path's largest.", "zero_point_terms": "They are harmonic, from the vibrations of 19 atoms at and around the reacting bonds, with all the others held. None is given for a value whose free molecule isn't wholly among those atoms.", "warnings": "The optimiser's points go through the program's interface for dynamics, which can warn of a trajectory's energy whenever the search jumps to an unrelated structure. A real change of electronic state at a given structure shows against its single point, and is then listed as a doubt."}, "known_errors": ["This sort missed our check against the temperatures at which chlorosilanes begin to exchange Cl for F on fluoride powders, which tests only an order. Over 14 cases, the path's highest point over the free reagent in r²SCAN+rVV10 put 16 of 22 like pairs (73%) in the measured order, where the mark was 75% and chance gives 50%. No other reagent or sort of surface was tested. Si(CH₃)₄, which doesn't react, lay above SiCl₄ on 5 of the 5 fluorides that have both values, where the mark was 5 of 6. No single step's measured barrier was found.", "A search with twice the effort and another seed led DFT to a highest saddle or a product over 0.1 eV lower in 8 of 28 repeated cases (by up to 1.19 eV), and to another sort of outcome in 3. On bare oxides alone, it found a lower one in 4 of 7. A finer k-mesh changed 14 cases' energies by 0.003 eV on average (0.4% of their mean size), and by at most 0.01.", "Molecules and crystals passed our check of the changes between like cases, against measured or tabulated enthalpies, which include the vibrations that these energies lack. r²SCAN+rVV10's mean errors, with their shares of the enthalpies' mean size, were 0.17 eV (5%) for 19 sublimations of halides, 0.10 eV (9%) for 13 gaseous dimers and adducts, 0.31 eV (33%) for 9 gas reactions that each exchange two to four F for Cl (half of it from InF₃ alone) and 0.33 eV (35%) for 4 reactions that form gaseous acetylacetonates. In the first two groups its values mostly lie above the enthalpies. On r²SCAN+rVV10's structures the four shares were 4, 8, 50 and 52% in HSE06-D3(BJ); 11, 10, 39 and 46% in rev-vdW-DF2; 43, 42, 41 and 53% in RPBE; 4, 5, 35 and 24% in ωB97M-V.", "Energies are electronic ones, extrapolated to no smearing, with no zero-point, thermal or entropy terms and no spin–orbit coupling. They hold for this slab and coverage, and the slab's size wasn't varied for this case."], "reacting_bonds": {"site_and_mechanism": "Al goes to a terminal F of the same Si atom", "bonds_to_form": ["C120–Si82", "Al105–F102"], "bonds_to_break": ["Al105–C120"], "bonds_free_to_break_or_stay": ["F102–Si82"]}, "outcome": "One saddle was found on the path.", "values": [{"quantity": "barrier", "definition": "The energy of the saddle less that of the path's start.", "eV": {"r²SCAN+rVV10": 0.73, "HSE06-D3(BJ)": 0.81, "rev-vdW-DF2": 0.77, "RPBE": 1.2, "ωB97M-V": 0.77, "r²SCAN+rVV10 in VASP": 0.72}, "agreement": "The slab's 4 methods with dispersion span 0.08 eV, or 11% of r²SCAN+rVV10's value.", "zero_point_term_to_add_eV": {"r²SCAN+rVV10": 0.02}}, {"quantity": "saddle's energy from the gas", "definition": "The energy of the saddle less that of the reactants apart. It's negative where the saddle lies below the gas's level.", "eV": {"r²SCAN+rVV10": 0.05, "HSE06-D3(BJ)": 0.12, "rev-vdW-DF2": 0.23, "RPBE": 1.57, "ωB97M-V": 0.07, "r²SCAN+rVV10 in VASP": 0.03}, "agreement": "The slab's 4 methods with dispersion agree on the sign, and span 0.18 eV. RPBE, without dispersion, has the same sign as r²SCAN+rVV10."}, {"quantity": "reverse barrier", "definition": "The energy of the saddle less that of the path's end.", "eV": {"r²SCAN+rVV10": 1.49, "HSE06-D3(BJ)": 1.53, "rev-vdW-DF2": 1.5, "RPBE": 1.75, "ωB97M-V": 1.53, "r²SCAN+rVV10 in VASP": 1.51}, "agreement": "The slab's 4 methods with dispersion span 0.04 eV, or 3% of r²SCAN+rVV10's value.", "zero_point_term_to_add_eV": {"r²SCAN+rVV10": -0.01}}, {"quantity": "largest rise", "definition": "Each method's own largest rise from one state to a later one, between the reactants and the products, among the states that it calculated. In r²SCAN+rVV10 it's from the path's start to the saddle.", "eV": {"r²SCAN+rVV10": 0.73, "HSE06-D3(BJ)": 0.81, "rev-vdW-DF2": 0.77, "RPBE": 1.57, "ωB97M-V": 0.77, "r²SCAN+rVV10 in VASP": 0.72}, "agreement": "The slab's 4 methods with dispersion span 0.08 eV, or 11% of r²SCAN+rVV10's value.", "zero_point_term_to_add_eV": {"r²SCAN+rVV10": 0.02}}, {"quantity": "adsorption energy", "definition": "The energy of the path's start less that of the reactants apart. It's negative where the gas binds. That state is a chemically bound adduct, with Al105–F102 formed. Only places near the reacting sites were searched.", "eV": {"r²SCAN+rVV10": -0.68, "HSE06-D3(BJ)": -0.69, "rev-vdW-DF2": -0.54, "RPBE": 0.37, "ωB97M-V": -0.7, "r²SCAN+rVV10 in VASP": -0.69}, "agreement": "The slab's 4 methods with dispersion agree on the sign, and span 0.16 eV, or 24% of r²SCAN+rVV10's value. RPBE, without dispersion, has the opposite sign to r²SCAN+rVV10."}, {"quantity": "reaction energy", "definition": "The energy of the products apart less that of the reactants apart. It's negative where the step releases energy. The surface after was relaxed from this path's end, and may not be in its lowest form.", "eV": {"r²SCAN+rVV10": -0.84, "HSE06-D3(BJ)": -0.88, "rev-vdW-DF2": -0.91, "RPBE": -0.77, "ωB97M-V": -0.87, "r²SCAN+rVV10 in VASP": -0.86}, "agreement": "The slab's 4 methods with dispersion agree on the sign, and span 0.07 eV, or 8% of r²SCAN+rVV10's value. RPBE, without dispersion, has the same sign as r²SCAN+rVV10."}, {"quantity": "reaction energy before anything leaves", "definition": "The energy of the path's end less that of the reactants apart.", "eV": {"r²SCAN+rVV10": -1.44, "HSE06-D3(BJ)": -1.41, "rev-vdW-DF2": -1.27, "RPBE": -0.18, "ωB97M-V": -1.46, "r²SCAN+rVV10 in VASP": -1.48}, "agreement": "The slab's 4 methods with dispersion agree on the sign, and span 0.19 eV, or 13% of r²SCAN+rVV10's value. RPBE, without dispersion, has the same sign as r²SCAN+rVV10."}, {"quantity": "desorption energy of what leaves", "definition": "The energy of the products apart less that of the path's end. It includes the surface's relaxation afterwards, and no barrier to it was searched for.", "eV": {"r²SCAN+rVV10": 0.61, "HSE06-D3(BJ)": 0.53, "rev-vdW-DF2": 0.36, "RPBE": -0.59, "ωB97M-V": 0.59, "r²SCAN+rVV10 in VASP": 0.62}, "agreement": "The slab's 4 methods with dispersion agree on the sign, and span 0.25 eV, or 41% of r²SCAN+rVV10's value. RPBE, without dispersion, has the opposite sign to r²SCAN+rVV10."}], "rate_constants": {"about": "log₁₀ of rates in s⁻¹ over one saddle at one site, by harmonic transition-state theory. Each takes its method's energies, and r²SCAN+rVV10's quantum vibrations of the atoms that the zero-point terms cover, with those under 50 cm⁻¹ raised to that. The spread is that of the methods with dispersion. It isn't the whole error, since tunnelling, other paths, anharmonic motion and the other atoms' entropy are left out. None is given where a barrier is too low for the theory, or from a molecule that the method binds by under 3kT. They haven't been checked against measurements, and aren't rates of growth or etching.", "tables": [{"of": "From the path's start over the saddle. The molecule can desorb instead, so this doesn't rank gases by how readily they react.", "rates": [{"celsius": 150, "log10_per_second": {"r²SCAN+rVV10": 2.9, "HSE06-D3(BJ)": 1.9, "rev-vdW-DF2": 2.4, "RPBE": null, "ωB97M-V": 2.4}, "spread_in_decades": 1.0}, {"celsius": 250, "log10_per_second": {"r²SCAN+rVV10": 4.5, "HSE06-D3(BJ)": 3.8, "rev-vdW-DF2": 4.1, "RPBE": null, "ωB97M-V": 4.2}, "spread_in_decades": 0.7}, {"celsius": 350, "log10_per_second": {"r²SCAN+rVV10": 5.7, "HSE06-D3(BJ)": 5.0, "rev-vdW-DF2": 5.3, "RPBE": null, "ωB97M-V": 5.4}, "spread_in_decades": 0.7}]}, {"of": "Backwards from the path's end over the saddle. The molecule can desorb instead, so this doesn't rank gases by how readily they react.", "rates": [{"celsius": 150, "log10_per_second": {"r²SCAN+rVV10": -5.8, "HSE06-D3(BJ)": -6.2, "rev-vdW-DF2": -5.8, "RPBE": null, "ωB97M-V": -6.2}, "spread_in_decades": 0.4}, {"celsius": 250, "log10_per_second": {"r²SCAN+rVV10": -2.4, "HSE06-D3(BJ)": -2.7, "rev-vdW-DF2": -2.4, "RPBE": null, "ωB97M-V": -2.8}, "spread_in_decades": 0.4}, {"celsius": 350, "log10_per_second": {"r²SCAN+rVV10": -0.1, "HSE06-D3(BJ)": -0.4, "rev-vdW-DF2": -0.2, "RPBE": null, "ωB97M-V": -0.4}, "spread_in_decades": 0.3}]}]}, "notes": ["The bond Al105–F102 is already made at the path's start, so the reagent is chemically bound there, and any barrier to that bond's forming is unknown."], "states": {"about": "All of these are r²SCAN+rVV10's, unless a key names another method. An atom's number is its place in the cell, and a bonded neighbour is any atom within about 1.3 times the sum of the covalent radii, which at a saddle can be a mere contact. Energies count from the surface before the step, with any arriving gas far away. An imaginary wavenumber is from DFT's curvature along a direction that the optimiser's model gave, so its size is a lower limit. Stiff vibrations are the harmonic ones above 1300 cm⁻¹, of the atoms around the reacting bonds alone. A slab's gap and edges are those of the whole thin slab at its k-points, surface states and underside included, so they aren't the material's own. Where a molecule has no bound empty level, its LUMO is a state of its box. The dipole is the whole cell's, and is positive where its positive end is on top.", "in_order": [{"state": "the surface before the step", "is": "a minimum", "lengths_Å": {"F102–Si82": 1.57}, "bonded_neighbours_Å": {"Si82": "F102 1.57, O86 1.61, O80 1.61, O58 1.62", "F102": "Si82 1.57"}, "bader_charges_e": {"Si82": 3.37, "F102": -0.86}, "gap_eV": {"r²SCAN+rVV10": 7.07, "HSE06-D3(BJ)": 8.23}, "band_edges_from_the_vacuum_eV": {"r²SCAN+rVV10": {"highest_filled": -9.39, "lowest_empty": -2.32}, "HSE06-D3(BJ)": {"highest_filled": -10.29, "lowest_empty": -2.06}}, "dipole_e_Å": -1.07}, {"state": "the arriving gas", "is": "a molecule of AlC₆H₁₅", "lengths_Å": {"Al105–C120": 1.96}, "bonded_neighbours_Å": {"Al105": "C120 1.96, C106 1.96, C113 1.96", "C120": "H123 1.10, H122 1.10, C121 1.53, Al105 1.96"}, "bader_charges_e": {"Al105": 2.32, "C120": -0.7}, "homo_lumo_gap_eV": {"r²SCAN+rVV10": 5.06, "HSE06-D3(BJ)": 5.73}}, {"state": "the path's start", "is": "a minimum", "energy_eV": -0.68, "lengths_Å": {"C120–Si82": 3.91, "Al105–F102": 2.22, "Al105–C120": 1.97, "F102–Si82": 1.59}, "bonded_neighbours_Å": {"Si82": "F102 1.59, O86 1.60, O80 1.60, O58 1.61", "F102": "Si82 1.59, Al105 2.22", "Al105": "C113 1.96, C120 1.97, C106 1.98, F102 2.22", "C120": "H123 1.10, H122 1.10, C121 1.54, Al105 1.97"}, "bader_charges_e": {"Si82": 3.37, "F102": -0.9, "Al105": 2.36, "C120": -0.67, "sum over the atoms from the gas": 0.04}, "gap_eV": {"r²SCAN+rVV10": 3.41, "HSE06-D3(BJ)": 4.31}, "dipole_e_Å": -1.21}, {"state": "the saddle", "is": "a saddle", "energy_eV": 0.05, "lengths_Å": {"C120–Si82": 2.46, "Al105–F102": 1.9, "Al105–C120": 2.06, "F102–Si82": 1.69}, "angles_deg": {"Al105–C120–Si82": 78, "F102–Si82–C120": 81, "C120–Al105–F102": 89, "Si82–F102–Al105": 105}, "imaginary_wavenumber_per_cm": 152, "bonded_neighbours_Å": {"Si82": "O86 1.61, O80 1.62, O58 1.66, F102 1.69", "F102": "Si82 1.69, Al105 1.90", "Al105": "F102 1.90, C113 1.95, C106 1.96, C120 2.06, H122 1.97", "C120": "H123 1.09, H122 1.12, C121 1.53, Al105 2.06"}, "bader_charges_e": {"Si82": 3.29, "F102": -0.93, "Al105": 2.4, "C120": -0.7}, "gap_eV": {"r²SCAN+rVV10": 4.22, "HSE06-D3(BJ)": 5.11}, "dipole_e_Å": -0.69, "other_bonds_since_the_reactants": "Al105–H122 formed"}, {"state": "the path's end", "is": "a minimum", "energy_eV": -1.44, "lengths_Å": {"C120–Si82": 1.84, "Al105–F102": 1.69, "Al105–C120": 4.01, "F102–Si82": 3.33}, "bonded_neighbours_Å": {"Si82": "O86 1.63, O80 1.64, O58 1.64, C120 1.84", "F102": "Al105 1.69", "Al105": "F102 1.69, F101 2.03, C113 1.95, C106 1.96", "C120": "H122 1.09, H123 1.09, C121 1.54, Si82 1.84"}, "bader_charges_e": {"Si82": 3.24, "F102": -0.9, "Al105": 2.44, "C120": -0.77}, "gap_eV": {"r²SCAN+rVV10": 4.1, "HSE06-D3(BJ)": 5.01}, "dipole_e_Å": -0.72, "other_bonds_since_the_reactants": "F101–Al105 formed"}, {"state": "the surface after the step", "is": "a minimum", "lengths_Å": {"C120–Si82": 1.83}, "bonded_neighbours_Å": {"Si82": "O86 1.63, O80 1.63, O58 1.64, C120 1.83", "C120": "H123 1.10, H122 1.10, C121 1.54, Si82 1.83"}, "bader_charges_e": {"Si82": 3.25, "C120": -0.77}, "gap_eV": {"r²SCAN+rVV10": 6.26, "HSE06-D3(BJ)": 7.24}, "band_edges_from_the_vacuum_eV": {"r²SCAN+rVV10": {"highest_filled": -8.22, "lowest_empty": -1.96}, "HSE06-D3(BJ)": {"highest_filled": -8.93, "lowest_empty": -1.7}}, "dipole_e_Å": -0.73}, {"state": "the leaving gas", "is": "a molecule of AlC₄H₁₀F", "lengths_Å": {"Al105–F102": 1.66}, "stiff_vibrations_per_cm": [1430, 1433, 2991, 2996, 3014, 3028], "bonded_neighbours_Å": {"F102": "Al105 1.66", "Al105": "F102 1.66, C106 1.95, C113 1.95"}, "bader_charges_e": {"F102": -0.89, "Al105": 2.39}, "homo_lumo_gap_eV": {"r²SCAN+rVV10": 5.49, "HSE06-D3(BJ)": 6.04}}]}, "structures": {"about": "Positions in Å of the reacting groups and the atoms that hold them, with the vacuum along +z. The minima and saddles are r²SCAN+rVV10's. The slab is periodic in its plane, so two bonded atoms may be printed a cell apart.", "the path's start": "O58 3.65 1.50 11.72; O80 2.16 3.53 12.40; Si82 3.50 2.73 12.74; O86 4.78 3.68 12.80; F101 7.01 -1.06 14.23; F102 3.36 2.12 14.21; Al105 3.83 2.84 16.26; C106 5.73 3.32 15.98; C107 6.64 2.26 15.36; H108 6.12 3.59 16.97; H109 5.80 4.25 15.40; H110 6.35 2.04 14.33; H111 6.60 1.31 15.91; H112 7.70 2.57 15.34; C113 3.34 1.10 17.05; C114 1.93 0.61 16.69; H115 3.43 1.18 18.14; H116 4.08 0.34 16.76; H117 1.83 0.44 15.61; H118 1.17 1.34 16.97; H119 1.68 -0.33 17.19; C120 2.51 4.30 16.18; C121 2.95 5.57 15.44; H122 2.23 4.57 17.21; H123 1.57 3.92 15.75; H124 3.86 5.99 15.87; H125 2.19 6.35 15.44; H126 3.17 5.36 14.38", "the saddle": "O58 3.69 1.64 11.68; O80 2.15 3.42 12.45; Si82 3.52 2.71 12.95; O86 4.82 3.66 12.87; F101 6.97 -1.08 14.20; F102 3.85 1.46 14.05; Al105 3.98 2.31 15.74; C106 5.82 2.94 16.04; C107 6.91 2.15 15.29; H108 6.02 2.89 17.11; H109 5.90 4.00 15.78; H110 6.77 2.21 14.21; H111 6.91 1.10 15.56; H112 7.91 2.54 15.50; C113 3.02 1.03 16.85; C114 1.65 0.62 16.30; H115 2.90 1.43 17.87; H116 3.65 0.15 16.98; H117 1.74 0.16 15.31; H118 0.97 1.47 16.20; H119 1.14 -0.12 16.94; C120 2.78 3.83 15.02; C121 3.21 5.27 14.77; H122 2.70 3.75 16.13; H123 1.74 3.66 14.76; H124 4.24 5.44 15.06; H125 2.58 5.98 15.31; H126 3.12 5.52 13.71", "the path's end": "O58 3.79 1.52 11.92; O80 2.39 3.68 12.29; Si82 3.59 2.78 12.95; O86 4.95 3.67 12.89; F101 7.15 -0.89 14.23; F102 4.70 0.00 14.40; Al105 5.73 -0.52 15.63; C106 6.55 1.01 16.55; C107 7.19 2.04 15.60; H108 7.28 0.68 17.29; H109 5.76 1.50 17.14; H110 6.50 2.35 14.81; H111 8.08 1.63 15.12; H112 7.50 2.95 16.12; C113 5.40 -2.32 16.29; C114 4.12 -2.44 17.15; H115 6.26 -2.68 16.87; H116 5.32 -3.00 15.43; H117 3.24 -2.13 16.59; H118 4.18 -1.81 18.04; H119 3.95 -3.46 17.49; C120 3.15 2.41 14.69; C121 2.45 3.59 15.38; H122 4.07 2.15 15.22; H123 2.53 1.51 14.73; H124 3.03 4.51 15.29; H125 2.32 3.39 16.44; H126 1.46 3.77 14.96"}, "run_times": ["search for a molecule's low forms with the learned potential OrbMol-v2, 2 runs (16 to 22 atoms): 86 to 101 s each on 8 vCPUs (AMD EPYC).", "search for the step's paths with the learned potential PET-MAD and D3(BJ) (126 atoms): 4,216 s on 16 vCPUs (Intel Xeon).", "r²SCAN+rVV10 relaxation in our DFT code, with the learned potential PET-MAD choosing the steps, 11 runs (104 to 126 atoms): 36 to 586 s each on 16 vCPUs (AMD EPYC, Intel Xeon).", "r²SCAN+rVV10 single point in our DFT code, with a search for lower electronic states, 14 runs (104 to 126 atoms): 45 to 143 s each on 16 vCPUs (AMD EPYC, Intel Xeon).", "r²SCAN+rVV10 relaxation of a molecule in our DFT code, with the learned potential PET-MAD choosing the steps, 3 runs (16 to 22 atoms): 40 to 105 s each on 8 vCPUs (AMD EPYC, Intel Xeon).", "r²SCAN+rVV10 single point of a molecule in our DFT code, with a search for lower electronic states, 5 runs (16 to 22 atoms): 48 to 114 s each on 8 vCPUs (AMD EPYC, Intel Xeon).", "r²SCAN+rVV10 search for saddles and their ends in our DFT code, with the learned potential PET-MAD choosing the steps (126 atoms): 1,532 s on 16 vCPUs (AMD EPYC).", "rev-vdW-DF2 single point of a molecule in our DFT code, with a search for lower electronic states, 4 runs (16 to 22 atoms): 55 to 99 s each on 8 vCPUs (AMD EPYC, Intel Xeon).", "RPBE single point of a molecule in our DFT code, with a search for lower electronic states, 4 runs (16 to 22 atoms): 22 to 29 s each on 8 vCPUs (AMD EPYC, Intel Xeon).", "HSE06-D3(BJ) single point of a molecule in our DFT code, with a search for lower electronic states (22 atoms): 39 s on 16 vCPUs (AMD EPYC).", "ωB97M-V single point of a molecule in our DFT code, with a search for lower electronic states (22 atoms): 91 s on 16 vCPUs (AMD EPYC).", "HSE06-D3(BJ) single point of a molecule in our DFT code, with a search for lower electronic states (16 atoms): 125 s on 8 vCPUs (Intel Xeon).", "ωB97M-V single point of a molecule in our DFT code, with a search for lower electronic states (16 atoms): 188 s on 8 vCPUs (Intel Xeon).", "rev-vdW-DF2 single point in our DFT code, with a search for lower electronic states, 3 runs (104 to 110 atoms): 32 to 42 s each on 16 vCPUs (AMD EPYC).", "RPBE single point in our DFT code, with a search for lower electronic states, 3 runs (104 to 110 atoms): 19 to 27 s each on 16 vCPUs (AMD EPYC).", "HSE06-D3(BJ) single point in our DFT code, with a search for lower electronic states (104 atoms): 16 s on one H200.", "ωB97M-V single point in our DFT code, with a search for lower electronic states (104 atoms): 29 s on one H200.", "rev-vdW-DF2 single points on 4 structures in our DFT code, with a search for lower electronic states (126 atoms): 256 s on 16 vCPUs (Intel Xeon).", "RPBE single points on 4 structures in our DFT code, with a search for lower electronic states (126 atoms): 200 s on 16 vCPUs (AMD EPYC 9755).", "HSE06-D3(BJ) single points on 4 structures in our DFT code, with a search for lower electronic states (126 atoms): 55 s on one H100.", "ωB97M-V single points on 4 structures in our DFT code, with a search for lower electronic states (126 atoms): 116 s on one H100.", "r²SCAN+rVV10 force constants by finite differences in our DFT code, 5 runs (104 to 126 atoms): 197 to 1,855 s each on 16 vCPUs (AMD EPYC, AMD EPYC 9755, Intel Xeon).", "r²SCAN+rVV10 force constants by finite differences in our DFT code, 2 runs (16 to 22 atoms): 828 to 2,441 s each on 8 vCPUs (Intel Xeon).", "search for bound states with the learned potential PET-MAD and D3(BJ) (126 atoms): 313 s on 16 vCPUs (Intel Xeon).", "HSE06-D3(BJ) single point in our DFT code, with a search for lower electronic states, 2 runs (104 to 110 atoms): 127 to 510 s each on 16 vCPUs (AMD EPYC, Intel Xeon).", "ωB97M-V single point in our DFT code, with a search for lower electronic states, 2 runs (104 to 110 atoms): 360 to 2,288 s each on 16 vCPUs (AMD EPYC, Intel Xeon).", "search for low forms with the learned potential PET-MAD and D3(BJ) (110 atoms): 1,101 s on 16 vCPUs (AMD EPYC).", "r²SCAN+rVV10 relaxation of a molecule in our DFT code, with the learned potential OrbMol-v2 choosing the steps, 2 runs (16 to 22 atoms): 45 to 56 s each on 16 vCPUs (AMD EPYC).", "HSE06-D3(BJ) single point of a molecule in our DFT code, with a search for lower electronic states, 2 runs (16 to 22 atoms): 11 to 19 s each on one H200.", "ωB97M-V single point of a molecule in our DFT code, with a search for lower electronic states, 2 runs (16 to 22 atoms): 24 to 29 s each on one H200."]}